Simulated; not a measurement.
{"fragment": "Al(CH3CH(CH2)CH3)2Br", "formula": "AlC8H18Br", "abbreviations": {"CH3CH(CH2)CH3": "isobutyl, C4H9"}, "face": "γ-TiAl(110)", "about": "Part of a network of reactions for the thermal atomic layer deposition of TiAl on itself. The slab was cut from the crystal at rev-vdW-DF2's lattice (a = 2.808, c = 4.064 Å), and is 8.4 Å thick, with its lowest 57% of atoms held and Al outermost. Its indices are those of the usual four-atom cell, whose a is √2 times that one. In rev-vdW-DF2 it had the lowest surface energy, by only 1 to 3%, of 8 endings of 5 low-index faces that aren't polar, each in its smallest cell, at chemical potentials midway between those of the film's equilibria with its two neighbouring solids. In rev-vdW-DF2's tests of this slab with Cl, CO and an adatom, a finer k-mesh than the energies' moved an energy of adsorption by up to 0.02 eV (1.3%), a wider cell (where the site was the same) by 0.02 eV (1.4%), and more held layers by 0.09 eV (6.0%), where the percentages are of those energies' mean size. The film is taken to be this form of the crystal, though it may grow in another, or be amorphous. The clean slab has no moment in rev-vdW-DF2, but r²SCAN+rVV10 has a magnetic state that is 5 meV an atom lower, which isn't used.", "method": "Plane-wave PAW DFT. rev-vdW-DF2 made the structures and vibrations, from starts that learned potentials proposed, and r²SCAN+rVV10, optB88-vdW and RPBE are single points on those structures. optB88-vdW is close kin to rev-vdW-DF2, so their agreement shows little, and RPBE has no dispersion, so it binds large fragments too weakly. A star marks what is adsorbed. Each fragment is alone in its cell on a clean face, where a film that grows is crowded and rough. Energies are electronic, with no zero-point energy unless they say so. The slab is Al64Ti48, with its lowest 64 atoms held, in a cell of 1.83 nm² by 27.5 Å, with a dipole correction. Its k-mesh is 2×2 shifted for structures and 2×2 shifted for energies, which are extrapolated from a Gaussian smearing of 0.2 eV. Each energy had a search for lower electronic states. rev-vdW-DF2's also tested for a magnet, and the other methods have spin only where it found one. Free molecules and solids were relaxed in rev-vdW-DF2 too, in cells and meshes of their own, and each method has one cutoff for them and the slab. Atoms count as bonded within 1.22 times the sum of their covalent radii plus 0.1 Å, and hollows of different stacking aren't told apart. Wavenumbers are with the slab held still, so by the reduced mass the stretch of a bond to one of its atoms is too low, by up to about half where that atom is much the lighter.", "search": "The learned potential PET-MAD relaxed 112 starts, which were made by docking it at random sites. It then tried 96 changes to the lowest. Another learned potential relaxed 144 more starts. DFT relaxed 4 of the proposed structures.", "known_errors": ["Against 9 binding energies of H, O and small molecules on Ru, Rh and Ir, derived from measurements, the mean absolute error was 0.33 eV (29% of the mean size) in rev-vdW-DF2, 0.49 (43%) in r²SCAN+rVV10, 0.33 (29%) in optB88-vdW and 0.29 (25%) in RPBE. In rev-vdW-DF2, all of them were too strong. RPBE's error is mostly that of NH₃ and two alkanes, which it binds too weakly or not at all. In rev-vdW-DF2, 7 differences between them of over 0.2 eV (0.61 on average) were 25% off, and 100% had the right sign. So rev-vdW-DF2 missed our pass mark (0.2 eV and 25%, with differences under 50% off and 85% right in sign). Trends between faces are barely tested. No measured case had a halogen, a precursor or a large ligand, or was on Mo or a compound.", "In all 26 whole reactions that were checked against tabulated enthalpies (of metal halides, carbonyls and RuO₄), all four methods put the way from the gaseous precursor to the film too far uphill, by a mean 1.6 to 1.9 eV a molecule (47% to 57% of the mean size). Their spread doesn't show this error, and how it's shared among the steps is unknown.", "A random 75 early fragments were searched again, about three times as hard and from another seed. In rev-vdW-DF2 that found a state over 0.1 eV lower (3% of a mean formation energy) in 6 of them, by at most 0.8 eV. The larger ones among them had had about 50 to 65 starts on PET-MAD, where later ones have 112."], "first_starts_that_became_something_else_on_PET-MAD": {"Al(CH3CH(CH2)CH3)Br* + CH3CH(CH2)CH3*": 12, "Al(CH3CH(CH2)CH3)2* + Br*": 10, "Al(CH3CH(CH2)CH3)* + CH3CH(CH2)CH3* + Br*": 2}, "adsorption_energy_eV": {"reaction": "Al(CH3CH(CH2)CH3)2Br(g) → Al(CH3CH(CH2)CH3)2Br*", "rev-vdW-DF2": -1.54, "r²SCAN+rVV10": -1.68, "optB88-vdW": -1.58, "RPBE": -0.11, "range": "1.57 eV, 128% of their mean size (0.14 eV without RPBE)", "signs": "agree"}, "formation_energy_eV": {"reaction": "Al(solid) + HBr(g) + 8 CH4(g) → Al(CH3CH(CH2)CH3)2Br* + 7.5 H2(g)", "rev-vdW-DF2": 2.46, "r²SCAN+rVV10": 2.93, "optB88-vdW": 2.19, "RPBE": 5.14, "range": "2.95 eV, 93% of their mean size (0.74 eV without RPBE)", "signs": "agree"}, "desorption": {"about": "Whole, by detailed balance with an ideal gas, assuming that every collision sticks with no barrier, on 15 sites a nm². It may react sooner. The adsorbate's atoms vibrate harmonically on a rigid slab, with imaginary modes and those under 50 cm⁻¹ raised to that, which understates the entropy of what is loosely bound.", "°C": [200, 300, 400], "rev-vdW-DF2_zero_point_change_on_adsorbing_eV": -0.01, "free_energy_of_adsorption_at_10_Pa_eV": {"rev-vdW-DF2": [-0.05, 0.25, 0.55], "r²SCAN+rVV10": [-0.19, 0.11, 0.42], "optB88-vdW": [-0.09, 0.21, 0.51]}, "log10_rate_constant_per_s": {"rev-vdW-DF2": [3.2, 5.9, 7.8], "r²SCAN+rVV10": [1.7, 4.7, 6.8], "optB88-vdW": [2.7, 5.5, 7.5], "range": [1.5, 1.2, 1.0]}, "unbound_at_this_structure_or_too_weakly_bound_for_a_rate_in": ["RPBE"]}, "in_rev-vdW-DF2": {"bonded": "Al to 3 Al and 1 Ti; Br to 1 Al; C to 1 Al", "bonds_to_the_slab_Å": {"Al1–Al(s)": [2.66, 2.98, 3.02], "Al1–Ti(s)": [2.88], "Br2–Al(s)": [2.51], "C3–Al(s)": [2.33]}, "own_bonds_Å": {"Al1–Br2": 2.67, "Al1–C3": 2.16, "C3–C6": 1.55, "C6–C8": 1.53, "C6–C12": 1.53, "Al1–C16": 2.01, "C16–C19": 1.53, "C19–C21": 1.53, "C19–C25": 1.53}, "bader_charge_e": -0.96, "bader_charges_e": {"Al1": 1.45, "Br2": -0.81, "C3": -0.82, "C6": 0.09, "C8": 0.01, "C12": 0.02, "C16": -0.64, "C19": 0.07, "C21": 0.02, "C25": 0.01}, "work_function_eV": {"clean": 4.27, "with_it": 4.26}, "d_band_centre_of_the_bonded_atoms_when_clean_eV": 1.13, "largest_move_of_a_slab_atom_Å": 0.18, "wavenumbers_cm-1": "37 45 47 59 69 83 86 93 102 109 122 134 168 180 210 237 243 247 266 272 304 350 365 390 393 415 505 568 604 638 801 806 890 903 923 928 940 941 994 1002 1050 1056 1142 1147 1153 1171 1182 1205 1293 1300 1307 1310 1342 1343 1354 1360 1367 1378 1424 1430 1434 1436 1444 1447 1448 1452 2779 2822 2864 2900 2902 2903 2912 2917 2918 2924 2961 2970 2979 2982 2985 2989 2994 2999", "poses_and_their_eV_above_it_on_the_structures_mesh": [["Al to 3 Al and 1 Ti; Br to 1 Al; C to 1 Al", 0.0], ["Al to 3 Al and 1 Ti; Br to 1 Al; C to 1 Al", 0.02]], "structure_Å": "Al1 0.00 0.00 1.64; Br2 -2.41 -0.65 2.60; C3 0.30 1.96 2.49; H4 1.30 1.65 2.84; H5 0.53 2.98 2.08; C6 -0.62 2.22 3.71; H7 -0.91 1.25 4.14; C8 -1.89 2.97 3.32; H9 -2.55 3.12 4.19; H10 -1.65 3.97 2.92; H11 -2.47 2.41 2.56; C12 0.15 2.99 4.79; H13 0.47 3.98 4.41; H14 1.05 2.45 5.10; H15 -0.47 3.16 5.68; C16 0.83 -1.23 3.00; H17 0.25 -2.16 2.89; H18 0.54 -0.84 4.00; C19 2.32 -1.56 3.00; H20 2.62 -1.80 1.95; C21 2.62 -2.81 3.83; H22 3.69 -3.08 3.79; H23 2.35 -2.65 4.89; H24 2.04 -3.68 3.47; C25 3.19 -0.39 3.47; H26 2.90 -0.08 4.49; H27 3.09 0.49 2.81; H28 4.26 -0.66 3.48; Ti(s) 0.07 -0.29 -1.22; Al(s) -2.30 -1.16 0.15; Al(s) 0.12 2.21 0.17; Al(s) 2.44 0.55 -0.05"}, "doubts": ["Some of these results are doubtful; see the notes after them."], "notes_on_the_results": {"doubts": ["In DFT 1 of its 4 starts didn't stay whole, and the lowest of those became Al(CH3CH(CH2)CH3)Br* + CH3CH(CH2)CH3*, so this minimum may be a high and short-lived one, whose energy is no guide to how strongly the face binds it."]}, "run_times": ["a search for a fragment's poses with the learned potential PET-MAD (140 atoms): 2,194 s on 16 vCPUs (Intel Xeon).", "relaxations with a learned potential, and not DFT (140 atoms): 32 s on one shared H100.", "rev-vdW-DF2 relaxation of a slab, 5 runs (112 to 140 atoms): 58 to 683 s each on 16 vCPUs (AMD EPYC, Intel Xeon).", "rev-vdW-DF2 single point on a slab, with a search for lower electronic states, 3 runs (112 to 140 atoms): 32 to 611 s each on 16 vCPUs (AMD EPYC).", "r²SCAN+rVV10 single point on a slab, with a search for lower electronic states, 2 runs (112 to 140 atoms): 96 to 648 s each on 16 vCPUs (AMD EPYC, Intel Xeon).", "optB88-vdW single point on a slab, with a search for lower electronic states, 2 runs (112 to 140 atoms): 53 to 119 s each on 16 vCPUs (AMD EPYC, Intel Xeon).", "RPBE single point on a slab, with a search for lower electronic states, 2 runs (112 to 140 atoms): 35 to 42 s each on 16 vCPUs (AMD EPYC).", "rev-vdW-DF2 force constants of an adsorbate by finite differences in the DFT code, 5 runs (140 atoms): 1,161 to 3,950 s each on 16 vCPUs (AMD EPYC, Intel Xeon)."]}